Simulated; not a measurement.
{"formula": "CeYH2Br4", "space_group": "P-6m2", "property": "Bader charges", "method": {"name": "r²SCAN+rVV10, with Bader's analysis of the density", "program": "our DFT code", "known_error": "In our tests on over 100 crystals, our DFT code's and VASP's mean charges of an element differed by 0.01 e in the median, and by about 0.3 e at most, in perchlorates, where our DFT code's match a calculation with all the electrons."}, "notes": ["Sites are numbered by element in the order of the structure's list, and are given only where an element's atoms differ by 0.05 e or more.", "A Bader charge is not an oxidation state: in a salt it's usually smaller, and in an alloy it also counts how the atoms share the space.", "Our own script averages the atoms' charges, and gives any maximum of the density on a bond between two like atoms of a non-metal or metalloid to those atoms.", "The remaining notes are on the crystal's structure and ground state.", "r²SCAN leaves the 4f electron of trivalent Ce at the Fermi level, which can make an insulator a metal. A partly filled 4f shell has several states in r²SCAN, and a calculation can end in one that is up to 0.1 eV per atom above the lowest.", "r²SCAN+rVV10 can choose the wrong magnetic order, or give one to a crystal that really has none."], "caution": "The crystal's structure or ground state is in some doubt; see the notes after the results.", "values": {"mean_charges_e": {"Ce": 1.86, "Y": 2.03, "H": -0.62, "Br": -0.66}, "charges_of_unlike_sites_e": {"H1": -0.58, "H2": -0.65, "Br1": -0.69, "Br2": -0.64}, "mean_basin_volumes_Å3": {"Ce": 18.7, "Y": 14.3, "H": 7.9, "Br": 34.4}}, "structure": {"cell": {"a": 3.924, "c": 13.985}, "sites": [["Ce", "1a", 0, 0, 0], ["Y", "1b", 0, 0, 0.5], ["H", "1c", "1/3", "2/3", 0], ["H", "1f", "2/3", "1/3", 0.5], ["Br", "2h", "1/3", "2/3", 0.3658], ["Br", "2i", "2/3", "1/3", 0.1418]], "relaxed_in": "r²SCAN+rVV10", "starting_structure": "a calculated one from the Open Quantum Materials Database"}, "ground_state": {"method": "r²SCAN+rVV10", "program": "our DFT code", "energy_above_hull_meV_per_atom": 12, "magnetic_order": "antiferromagnetic", "kind_of_order_is_decided_in_this_method": false}, "notes_on_the_results": {"notes": ["The remaining notes are on the crystal's structure and ground state.", "The magnetic order is undecided, since the states that were compared may fill their orbitals differently.", "Beside the open 4f shell of trivalent Ce, the gap in r²SCAN+rVV10 usually opens at the 4f levels, and one of this size was typically a third of HSE06's in our tests."]}, "run_times": {"this_property": ["Our DFT code, r²SCAN+rVV10 single point with Bader charges (32 atoms, 144 k-points, spin-polarised): 6.8 min on 16 vCPUs (Intel Xeon)."]}}